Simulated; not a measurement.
{"formula": "KBaCrCl6", "space_group": "P-31c", "property": "relaxed structure and formation energy", "method": {"name": "r²SCAN+U+rVV10 (U = 1 eV on Cr)", "program": "dft", "known_error": "On oxides and halides with a U in our tests, it missed measured formation enthalpies by 0.03 eV per atom and volumes by 2% on average. Its competing phases and elements may have used any of our builds. Put on one zero, their energies agreed within 0.13 meV per atom in nine of ten, but about one magnetic run in fifty ended in another state."}, "notes": ["A learned potential took the relaxation's first steps, and DFT finished it. No distortion of lower symmetry was looked for, except any that an order of spins or orbitals brings, so the crystal may be unstable against one.", "The hull is built from a list of measured and predicted phases of these elements, in the same method. Most of those were relaxed by a learned potential and then loosely by DFT, which in a few left the potential's cell as it was.", "The energies of the metals with a U, and of O₂, F₂ and Cl₂, each have a shift that is fitted to measured formation enthalpies.", "The formation energy is relative to bcc K, bcc Ba, Cr's fitted energy and Cl₂'s fitted energy.", "Our list of phases has no other structure of this formula, so none was compared.", "In our tests on five chlorides and bromides, the gap in r²SCAN with a U was up to 1.5 eV too narrow.", "r²SCAN+U+rVV10 can choose the wrong magnetic order, or give one to a crystal that really has none."], "caution": "Some of these results are doubtful; see the notes after them.", "values": {"formation_energy_eV_per_atom": -2.056, "energy_above_hull_meV_per_atom": 79, "band_gap_eV": 3.0, "gap_is_direct": false, "least_direct_gap_eV": 3.05, "density_g_per_cm3": 2.79, "volume_Å3_per_atom": 29.14, "magnetic_order": "ferromagnetic", "kind_of_order_is_decided_in_this_method": false, "net_moment_μB_per_formula_unit": 3.0, "dimensions_of_bonding": 3, "is_polar": false, "nearest_neighbours_Å": {"Cr–Cl": 2.37, "Ba–Cl": 3.07, "K–Cl": 3.08}, "neighbours": {"K": "6 Cl at 3.08 Å [KCl₆ octahedron, angles 80 to 100°]", "Ba": "6 Cl at 3.07 Å", "Cr": "6 Cl at 2.37 Å [CrCl₆ octahedron]", "Cl": "1 Cr at 2.37 Å, 1 Ba at 3.07 Å and 1 K at 3.08 Å"}, "lowest_mixture_of_other_formulas": [{"formula": "K3Cr2Cl9", "space_group": "P6_3/mmc", "share_of_atoms": 0.518, "formation_energy_eV_per_atom": -1.809, "structure_is_by_analogy": true}, {"formula": "BaCl2", "space_group": "Pnma", "share_of_atoms": 0.333, "formation_energy_eV_per_atom": -2.955, "structure_is_from": "the Materials Project"}, {"formula": "CrCl3", "space_group": "R-3", "share_of_atoms": 0.148, "formation_energy_eV_per_atom": -1.428, "structure_is_from": "the Materials Project"}], "energy_above_that_mixture_meV_per_atom": 79}, "structure": {"cell": {"a": 7.326, "c": 11.286}, "sites": [["K", "2b", 0, 0, 0], ["Ba", "2c", "1/3", "2/3", 0.25], ["Cr", "2d", "2/3", "1/3", 0.25], ["Cl", "12i", 0.0716, 0.4021, 0.6285]], "relaxed_in": "r²SCAN+U+rVV10 (U = 1 eV on Cr)", "before_relaxation": {"source": "a calculated one from the Alexandria database", "space_group": "P-31c", "cell": {"a": 7.354, "c": 12.271}, "sites": [["K", "2b", 0, 0, 0], ["Ba", "2c", "1/3", "2/3", 0.25], ["Cr", "2d", "2/3", "1/3", 0.25], ["Cl", "12i", 0.0717, 0.4033, 0.6367]]}}, "notes_on_the_results": {"notes": ["Through its 6 Cl, Ba shares edges with 3 Cr. Through its 6 Cl, Cr shares edges with 3 Ba. That count leaves out K.", "The magnetic order is undecided, since the lowest states are too close to rank with confidence. The spins lie 7.1 Å or more apart and hardly couple, so they would be paramagnetic at all but the lowest temperatures.", "Occupations of the d shells' natural orbitals, out of 1 for each spin, with U = 1 eV on Cr: Cr, majority 0.98 × 3, 0.37 × 2 and minority 0.25 × 2, 0.08 × 3.", "The band gap runs from the top of the valence bands at Γ in the minority spin to the bottom of the conduction bands at a point near k = (0.67, −0.33, 0.33) in the other. The least direct gap within one spin lies at a point near k = (0.6, −0.29, 0.33). Here k is in the reciprocal axes of the conventional cell."]}, "run_times": {"relaxation_and_ground_state": ["The learned potential PET-OMat, first guess at the structure, which DFT may not use (18 atoms): 11 s on 4 vCPUs (Intel Xeon).", "r²SCAN+U+rVV10 single point, 5 runs (18 atoms): from 16 s (18 k-points, light settings) to 34 s (18 k-points, spin-polarised, light settings) on 4 vCPUs (Intel Xeon), summing to 2.3 min.", "r²SCAN+U+rVV10 single point, 13 runs (spin-polarised): from 10 s (18 atoms, 48 k-points, light settings) to 61 s (36 atoms, 48 k-points) on 16 vCPUs, summing to 5.4 min.", "r²SCAN+U+rVV10 relaxation, 4 runs (spin-polarised): from 13 s (18 atoms, 32 k-points, 2 steps) to 54 s (36 atoms, 12 k-points, 6 steps) on 16 vCPUs (Intel Xeon), summing to 2.0 min.", "r²SCAN+U+rVV10 single point with band energies, 3 runs (18 atoms, 96 k-points, spin-polarised): from 22 s (bands at 21 k-points) to 29 s (bands at 10 k-points) on 16 vCPUs (Intel Xeon), summing to 78 s.", "Together these used 2.5 vCPU-hours."]}}